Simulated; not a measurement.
{"formula": "Sc6SiP2S3", "space_group": "C2/m", "property": "Bader charges", "method": {"name": "r²SCAN, with Bader's analysis of the density", "program": "our DFT code", "known_error": "In our tests on over 100 crystals, our DFT code's and VASP's mean charges of an element differed by 0.01 e in the median, and by about 0.3 e at most, in perchlorates, where our DFT code's match a calculation with all the electrons."}, "notes": ["Sites are numbered by element in the order of the structure's list, and are given only where an element's atoms differ by 0.05 e or more.", "A Bader charge is not an oxidation state: in a salt it's usually smaller, and in an alloy it also counts how the atoms share the space.", "Our own script averages the atoms' charges, and gives any maximum of the density on a bond between two like atoms of a non-metal or metalloid to those atoms.", "Electrons between the atoms, as in an electride, count as an atom's unless the density has a maximum there."], "structure": {"cell": {"a": 16.373, "b": 3.735, "c": 7.519, "beta": 103.65}, "sites": [["Sc", "4i", 0.1655, 0, 0.0882], ["Sc", "4i", 0.1696, 0, 0.5777], ["Sc", "4i", 0.4989, 0, 0.7512], ["Si", "2a", 0, 0, 0], ["P", "4i", 0.3332, 0, 0.6662], ["S", "2c", 0, 0, 0.5], ["S", "4i", 0.3325, 0, 0.1681]], "relaxed_in": "r²SCAN", "starting_structure": "a calculated one from the Alexandria database"}, "values": {"mean_charges_e": {"Sc": 1.67, "Si": -1.84, "P": -1.84, "S": -1.5}, "charges_of_unlike_sites_e": {"Sc1": 1.67, "Sc2": 1.7, "Sc3": 1.63}, "mean_basin_volumes_Å3": {"Sc": 10.8, "Si": 28.1, "P": 26.8, "S": 25.7}}, "ground_state": {"method": "r²SCAN", "program": "our DFT code", "energy_above_hull_meV_per_atom": 20, "magnetic_order": "none"}, "run_times": {"this_property": ["Our DFT code, r²SCAN single point with Bader charges (12 atoms, 450 k-points): 16 s on 16 vCPUs (AMD EPYC)."]}}